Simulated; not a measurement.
{"fragment": "Ti(CH3CH(CH3)O)2(NH)", "formula": "TiC6H15NO2", "face": "TiN(100)", "about": "Part of a network of reactions for the thermal atomic layer deposition of TiN on itself. The slab was cut from the crystal at rev-vdW-DF2's lattice (a = 4.230 Å), and is 6.4 Å thick, with its lowest 50% of atoms held and N and Ti outermost. In rev-vdW-DF2 it had the lowest surface energy of 6 endings with the film's own formula, of 6 low-index faces that aren't polar, each in its smallest cell. In rev-vdW-DF2's tests of this slab with Cl, CO and an adatom, a finer k-mesh than the energies' moved an energy of adsorption by up to 0.03 eV (1.4%), a wider cell (where the site was the same) by 0.010 eV (0.5%), and more held layers by 0.12 eV (6.2%), where the percentages are of those energies' mean size. Its low work function can bring the program's warning of density in the vacuum, but 7.5 Å more vacuum moved the energies of NH₃, NH₂ and Br by under 0.001 eV (0.1% of their binding). Vibrations are taken on a rigid slab, so by the reduced mass the stretch of a bond to one of its N, other than H's, can be a quarter or more too low.", "method": "Plane-wave PAW DFT. rev-vdW-DF2 made the structures and vibrations, from starts that learned potentials proposed, and r²SCAN+rVV10, optB88-vdW and RPBE are single points on those structures. optB88-vdW is close kin to rev-vdW-DF2, so their agreement shows little, and RPBE has no dispersion, so it binds large fragments too weakly. A star marks what is adsorbed. Each fragment is alone in its cell on a clean face, where a film that grows is crowded and rough. Energies are electronic, with no zero-point energy unless they say so. The slab is Ti60N60, with its lowest 60 atoms held, in a cell of 1.34 nm² by 25 Å, with a dipole correction. Its k-mesh is 2×2 shifted for structures and 2×2 shifted for energies, which are extrapolated from a Gaussian smearing of 0.2 eV. Each energy had a search for lower electronic states. rev-vdW-DF2's also tested for a magnet, and the other methods have spin only where it found one. Free molecules and solids were relaxed in rev-vdW-DF2 too, in cells and meshes of their own, and each method has one cutoff for them and the slab. Atoms count as bonded within 1.22 times the sum of their covalent radii plus 0.1 Å, and hollows of different stacking aren't told apart. Wavenumbers are with the slab held still, so by the reduced mass the stretch of a bond to one of its atoms is too low, by up to about half where that atom is much the lighter.", "search": "The learned potential PET-MAD relaxed 112 starts, which were made by docking it at random sites. It then tried 96 changes to the lowest. Another learned potential relaxed 144 more starts. DFT relaxed 4 of the proposed structures.", "known_errors": ["Against 9 binding energies of H, O and small molecules on Ru, Rh and Ir, derived from measurements, the mean absolute error was 0.33 eV (29% of the mean size) in rev-vdW-DF2, 0.49 (43%) in r²SCAN+rVV10, 0.33 (29%) in optB88-vdW and 0.29 (25%) in RPBE. In rev-vdW-DF2, all of them were too strong. RPBE's error is mostly that of NH₃ and two alkanes, which it binds too weakly or not at all. In rev-vdW-DF2, 7 differences between them of over 0.2 eV (0.61 on average) were 25% off, and 100% had the right sign. So rev-vdW-DF2 missed our pass mark (0.2 eV and 25%, with differences under 50% off and 85% right in sign). Trends between faces are barely tested. No measured case had a halogen, a precursor or a large ligand, or was on Mo or a compound.", "In all 26 whole reactions that were checked against tabulated enthalpies (of metal halides, carbonyls and RuO₄), all four methods put the way from the gaseous precursor to the film too far uphill, by a mean 1.6 to 1.9 eV a molecule (47% to 57% of the mean size). Their spread doesn't show this error, and how it's shared among the steps is unknown.", "A random 75 early fragments were searched again, about three times as hard and from another seed. In rev-vdW-DF2 that found a state over 0.1 eV lower (3% of a mean formation energy) in 6 of them, by at most 0.8 eV. The larger ones among them had had about 50 to 65 starts on PET-MAD, where later ones have 112."], "formation_energy_eV": {"reaction": "Ti(solid) + 6 CH4(g) + 2 H2O(g) + NH3(g) → Ti(CH3CH(CH3)O)2(NH)* + 8 H2(g)", "rev-vdW-DF2": -0.39, "r²SCAN+rVV10": -0.34, "optB88-vdW": -0.92, "RPBE": 2.73, "range": "3.65 eV, 333% of their mean size (0.58 eV without RPBE)", "signs": "differ, but only by RPBE's"}, "in_rev-vdW-DF2": {"bonded": "Ti to 1 N and 4 Ti; O to 1 Ti (×2); N to 1 Ti", "bonds_to_the_slab_Å": {"Ti1–N(s)": [1.95], "Ti1–Ti(s)": [2.75, 2.87, 2.99, 3.28], "O12–Ti(s)": [2.14], "O23–Ti(s)": [2.22], "N24–Ti(s)": [2.16]}, "own_bonds_Å": {"C2–C6": 1.52, "C6–C8": 1.52, "Ti1–O12": 1.92, "C6–O12": 1.43, "C13–C17": 1.52, "C17–C19": 1.52, "Ti1–O23": 1.95, "C17–O23": 1.42, "Ti1–N24": 1.83}, "bader_charge_e": -0.49, "bader_charges_e": {"Ti1": 1.85, "C2": 0.03, "C6": 0.53, "C8": 0.01, "O12": -1.16, "C13": 0.02, "C17": 0.54, "C19": 0.01, "O23": -1.19, "N24": -1.35}, "work_function_eV": {"clean": 3.18, "with_it": 2.83}, "d_band_centre_of_the_bonded_atoms_when_clean_eV": 0.79, "largest_move_of_a_slab_atom_Å": 0.23, "wavenumbers_cm-1": "24 30 47 53 64 75 117 130 142 164 171 201 219 224 232 265 270 283 326 343 361 393 412 423 482 506 515 539 561 742 829 831 889 894 908 912 944 963 1096 1111 1113 1117 1146 1147 1280 1294 1296 1309 1335 1338 1353 1356 1418 1423 1426 1429 1436 1439 1449 1451 2793 2816 2925 2926 2929 2933 2990 2992 2997 3003 3005 3007 3012 3025 3443", "poses_and_their_eV_above_it_on_the_structures_mesh": [["Ti to 1 N and 4 Ti; O to 1 Ti (×2); N to 1 Ti", 0.0], ["Ti to 1 N and 4 Ti; O to 1 Ti; N to 1 Ti", 0.07], ["Ti to 1 N and 4 Ti; O to 1 Ti (×2); N to 1 Ti", 0.09]], "structure_Å": "Ti1 0.00 0.00 1.94; C2 1.52 3.60 3.37; H3 0.58 3.55 3.94; H4 1.36 4.25 2.49; H5 2.29 4.08 4.01; C6 1.96 2.21 2.94; H7 2.90 2.29 2.36; C8 2.22 1.29 4.13; H9 1.32 1.20 4.75; H10 2.51 0.29 3.79; H11 3.03 1.71 4.76; O12 0.96 1.66 2.09; C13 -3.28 1.84 3.56; H14 -3.54 2.48 2.70; H15 -4.13 1.83 4.26; H16 -2.41 2.29 4.08; C17 -2.94 0.44 3.09; H18 -3.82 0.01 2.56; C19 -2.57 -0.49 4.24; H20 -3.39 -0.59 4.95; H21 -2.32 -1.50 3.86; H22 -1.69 -0.10 4.78; O23 -1.87 0.49 2.15; N24 1.17 -1.38 2.16; H25 1.54 -2.16 2.71; Ti(s) -2.08 0.86 -0.03; Ti(s) 0.94 1.65 -0.05; Ti(s) -1.32 -2.15 -0.15; Ti(s) 1.66 -1.40 0.07; N(s) -0.19 -0.23 0.02"}, "run_times": ["a search for a fragment's poses with the learned potential PET-MAD (145 atoms): 1,170 s on 16 vCPUs (Intel Xeon).", "relaxations with a learned potential, and not DFT (145 atoms): 45 s on one shared H100.", "rev-vdW-DF2 relaxation of a slab, 5 runs (120 to 145 atoms): 53 to 733 s each on 16 vCPUs (AMD EPYC, Intel Xeon).", "rev-vdW-DF2 single point on a slab, with a search for lower electronic states, 3 runs (120 to 145 atoms): 85 to 949 s each on 16 vCPUs (AMD EPYC, Intel Xeon).", "r²SCAN+rVV10 single point on a slab, with a search for lower electronic states, 2 runs (120 to 145 atoms): 140 to 297 s each on 16 vCPUs (AMD EPYC, Intel Xeon).", "optB88-vdW single point on a slab, with a search for lower electronic states, 2 runs (120 to 145 atoms): 63 to 87 s each on 16 vCPUs (AMD EPYC, Intel Xeon).", "RPBE single point on a slab, with a search for lower electronic states, 2 runs (120 to 145 atoms): 30 to 45 s each on 16 vCPUs (AMD EPYC, Intel Xeon).", "rev-vdW-DF2 force constants of an adsorbate by finite differences in the DFT code, 5 runs (145 atoms): 786 to 2,382 s each on 16 vCPUs (AMD EPYC, Intel Xeon)."]}